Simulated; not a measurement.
{"material": "amorphous SiO₂/largely crystalline HfO₂ with an oxide layer of 50% Mg and 50% Y", "family": "dipole layers between amorphous silica and largely crystalline hafnia", "design": {"dopant": "Mg", "codopant": "Y", "share": 50}, "added_cations_1e14_per_cm2": {"Mg": 3.63, "Y": 3.63}, "method": "Learned potentials made this structure. NEP89 quenched the two films, and PET-MAD relaxed them, and then, with every mass set to 25 u, melted the middle of the stack at 5000 K, held it at 3200 K for 4.5 ps, cooled it to 1400 K in 9 ps and then to 100 K, and relaxed it. r²SCAN at 500 eV (PAW, Γ point, dipole correction) then relaxed it for up to 12 steps, towards 0.12 eV/Å. Atoms tagged 0 stayed where the potentials put them, and those tagged 2 moved as one body. The undoped stacks' and crystalline oxides' values were calculated beforehand in the DFT code, with the same PAW files. A threshold shift is the vacuum step of a blank, which is the same stack with a layer of HfO₂, less this stack's.", "check_against_measurements": "This method missed its check: for six elements, differences between mean shifts were 0.32 V off, where 0.25 was allowed and predicting no change gives 0.44. That supports a large change's direction, and not its size. The other quantities are unchecked. Measured with Y alone, in other stacks: −0.14 V for 0.1 nm of its oxide, and −0.22 V for 0.7 nm (Zheng et al., IEEE Transactions on Electron Devices, 2022).", "limits": "There is no silicon channel, gate metal or fixed charge, and the layer was put at the interface by hand. The potentials have no explicit long-range electrostatics. PET-MAD's energies favour large dipoles more than r²SCAN's do, so it probably exaggerates differences between layers. The slab's free faces can set its gap. The melt's height is fixed by an assumed volume for each oxide, which the added thickness mostly repeats.", "note": "This is one small glass. Its step scatters from glass to glass by 0.6 to 1.2 V, depending on the layer, so only the mean of many is a prediction. A state's shares are as the DFT code divides it among the atoms, and another division would give other shares.", "zero_of_the_shifts": "The blank only adds HfO₂ to HfO₂, which should shift nothing, yet its vacuum step lies 0.26 ± 0.05 V from that of the stack with no layer, for an unknown cause. So the zero of these shifts is unsure by about that much, and those from the blank were mostly more negative than the measured ones.", "threshold_shift_of_all_cells_V": {"mean": -0.422, "standard_error": 0.072, "cells": 128, "mean_from_the_stack_with_no_layer": -0.158}, "r2SCAN": {"vacuum_step_hafnia_less_silica_eV": -0.693, "slab_gap_eV": 3.997, "highest_filled_state_shares": {"Si": 0.03, "O": 0.94, "Hf": 0.0, "Y": 0.01, "Mg": 0.01}, "lowest_empty_state_shares": {"Si": 0.0, "O": 0.4, "Hf": 0.6, "Y": 0.0, "Mg": 0.0}, "threshold_shift_V": -0.912, "largest_force_left_eV_per_angstrom": 0.073, "dopants": {"Mg": {"effective_coordination_number": 4.56, "oxygen_bond_angstrom": 2.014, "share_of_its_oxygens_on_Si": 0.47, "share_of_its_oxygens_on_Hf": 0.68}, "Y": {"effective_coordination_number": 4.91, "oxygen_bond_angstrom": 2.242, "share_of_its_oxygens_on_Si": 0.71, "share_of_its_oxygens_on_Hf": 0.38}}, "Si_O_Si_bridges": 39, "oxygens_on_one_Si": 18, "O_O_bonds": 0}, "structure_from_the_learned_potentials": {"cell_angstrom": [10.5, 10.5, 29.0], "elements": "Si Si O O Si O O Si O Si Si Si O O O O Si Si O O O O Si O O O O O Si O Si O O O O O Si O Si O Si O O O O O O O O O Si O Si Si Si Si O Si O O O O O Si Si O O O O O O Si O Hf O Hf O O O O O O O O O Hf O Hf Hf O O O O O O Hf Hf O Hf Hf O O O O O O Hf Hf O Hf Hf Hf O O Hf O Hf O O Hf O Hf O O Hf Hf O Hf O O O O O O Hf O O O O Hf O Hf O O Y O Y O O Mg O Mg Mg O Mg O O O Y O Y O", "tags": "011000010001101000101101010110100101011010111000000101110001111011010101222121111121211212211212111121122221112122212222222212112221112211221111111111111111111111", "positions_angstrom": [[4.136, 7.156, 6.518], [1.065, 8.952, 13.635], [7.448, 2.156, 10.84], [8.192, 3.64, 8.837], [0.783, 10.255, 6.17], [3.46, 0.611, 9.202], [5.888, 6.121, 8.737], [4.87, 7.626, 12.329], [10.328, 5.417, 8.115], [1.398, 2.364, 6.664], [1.23, 7.497, 6.089], [3.327, 5.34, 16.686], [8.679, 9.478, 11.43], [1.045, 3.868, 6.24], [1.563, 5.307, 13.148], [9.166, 0.664, 9.035], [3.33, 0.616, 7.595], [4.938, 7.411, 9.134], [6.006, 6.629, 12.72], [4.761, 0.127, 7.056], [2.016, 9.97, 19.127], [3.839, 3.799, 16.728], [5.347, 4.935, 7.715], [3.283, 0.731, 11.858], [4.253, 4.158, 8.624], [5.89, 1.099, 12.641], [7.31, 9.97, 7.271], [1.103, 6.128, 10.1], [9.674, 8.254, 11.318], [4.71, 5.647, 6.399], [8.564, 3.205, 10.363], [0.608, 2.029, 8.045], [0.932, 1.259, 5.535], [1.115, 0.561, 10.253], [3.703, 7.352, 8.077], [3.195, 5.04, 10.97], [5.804, 9.42, 7.34], [2.516, 2.772, 10.286], [8.339, 3.76, 13.21], [8.168, 1.87, 6.89], [0.044, 1.376, 9.402], [9.794, 10.191, 6.767], [10.247, 8.985, 18.041], [10.246, 9.661, 14.248], [3.354, 7.188, 12.904], [0.265, 6.257, 5.646], [1.03, 7.616, 7.719], [5.348, 8.243, 6.272], [2.071, 10.156, 7.189], [5.714, 8.797, 8.843], [7.937, 3.423, 7.263], [10.126, 2.661, 10.324], [8.584, 0.428, 7.514], [2.647, 1.1, 10.504], [3.836, 3.827, 10.181], [2.362, 6.401, 13.974], [6.418, 3.913, 7.086], [10.377, 4.962, 6.553], [2.784, 7.264, 5.662], [4.387, 7.496, 10.664], [0.781, 8.519, 12.03], [8.883, 4.231, 11.618], [8.437, 0.11, 16.029], [0.256, 6.779, 8.884], [6.195, 2.463, 11.879], [8.546, 4.875, 14.324], [2.973, 2.084, 6.965], [9.842, 7.856, 9.683], [0.846, 8.879, 5.319], [9.235, 6.95, 12.138], [8.918, 4.305, 6.308], [8.826, 9.356, 15.048], [3.509, 0.318, 23.617], [10.129, 7.315, 22.153], [5.995, 2.066, 21.853], [8.511, 5.481, 19.482], [5.993, 5.565, 21.86], [1.942, 5.66, 17.477], [4.748, 3.914, 19.784], [5.098, 1.79, 18.105], [7.333, 8.814, 17.671], [4.44, 0.374, 20.126], [0.744, 9.064, 21.861], [9.842, 3.868, 20.058], [0.742, 5.566, 21.866], [2.314, 2.324, 16.057], [9.951, 2.119, 18.079], [2.216, 2.066, 23.245], [6.376, 0.268, 17.092], [8.758, 3.814, 23.622], [8.719, 2.071, 21.658], [5.169, 9.156, 12.629], [6.927, 5.529, 17.908], [3.472, 2.073, 21.661], [7.625, 9.094, 14.017], [10.129, 3.816, 22.15], [3.613, 2.201, 19.48], [7.381, 3.597, 19.454], [4.136, 0.313, 13.703], [8.64, 2.031, 19.58], [5.994, 9.065, 21.858], [9.047, 7.818, 15.613], [7.276, 2.382, 16.919], [3.47, 9.064, 21.664], [3.507, 3.815, 23.62], [8.716, 5.565, 21.665], [2.215, 5.564, 23.25], [3.722, 9.076, 19.523], [9.726, 5.498, 17.937], [8.534, 9.057, 19.348], [2.215, 9.064, 23.248], [0.634, 0.442, 18.049], [8.758, 0.318, 23.612], [8.756, 7.316, 23.623], [7.464, 9.064, 23.246], [9.889, 7.374, 20.082], [10.132, 0.316, 22.145], [6.317, 3.814, 23.671], [3.466, 5.565, 21.663], [7.466, 2.066, 23.242], [3.506, 7.315, 23.618], [4.882, 0.316, 22.147], [6.319, 0.318, 23.671], [1.066, 3.814, 23.677], [3.203, 5.638, 19.533], [7.464, 5.564, 23.248], [7.442, 7.325, 19.727], [6.056, 3.603, 17.922], [1.069, 0.317, 23.671], [1.066, 7.318, 23.681], [6.316, 7.316, 23.674], [0.802, 3.532, 16.129], [2.277, 1.748, 18.053], [9.982, 0.22, 19.994], [4.878, 3.815, 22.146], [8.718, 9.062, 21.663], [2.21, 3.92, 19.531], [4.368, 6.072, 17.725], [0.744, 2.067, 21.858], [4.879, 7.313, 22.147], [5.303, 0.181, 15.482], [6.049, 7.348, 18.284], [4.815, 7.271, 19.99], [0.832, 0.846, 16.127], [1.012, 4.34, 11.369], [3.307, 5.923, 15.187], [0.124, 7.061, 16.842], [5.04, 3.067, 10.922], [1.273, 7.506, 14.56], [2.494, 6.933, 11.123], [3.223, 1.927, 14.397], [7.079, 9.988, 12.4], [0.596, 4.008, 18.28], [6.734, 3.584, 12.907], [0.85, 8.583, 19.795], [2.316, 7.403, 19.59], [4.891, 9.114, 17.935], [7.532, 0.4, 19.125], [9.394, 2.229, 15.785], [2.454, 9.686, 13.89], [7.9, 6.855, 13.734], [9.095, 2.419, 13.638]]}, "structure_after_r2SCAN": {"cell_angstrom": [10.5, 10.5, 29.0], "elements": "Si Si O O Si O O Si O Si Si Si O O O O Si Si O O O O Si O O O O O Si O Si O O O O O Si O Si O Si O O O O O O O O O Si O Si Si Si Si O Si O O O O O Si Si O O O O O O Si O Hf O Hf O O O O O O O O O Hf O Hf Hf O O O O O O Hf Hf O Hf Hf O O O O O O Hf Hf O Hf Hf Hf O O Hf O Hf O O Hf O Hf O O Hf Hf O Hf O O O O O O Hf O O O O Hf O Hf O O Y O Y O O Mg O Mg Mg O Mg O O O Y O Y O", "tags": "011000010001101000101101010110100101011010111000000101110001111011010101222121111121211212211212111121122221112122212222222212112221112211221111111111111111111111", "positions_angstrom": [[4.136, 7.156, 6.518], [1.062, 8.968, 13.571], [7.441, 2.156, 10.814], [8.192, 3.64, 8.837], [0.783, 10.255, 6.17], [3.46, 0.611, 9.202], [5.888, 6.121, 8.737], [4.86, 7.617, 12.308], [10.328, 5.417, 8.115], [1.398, 2.364, 6.664], [1.23, 7.497, 6.089], [3.35, 5.338, 16.531], [8.686, 9.509, 11.368], [1.045, 3.868, 6.24], [1.522, 5.324, 13.109], [9.166, 0.664, 9.035], [3.33, 0.616, 7.595], [4.938, 7.411, 9.134], [5.976, 6.606, 12.722], [4.761, 0.127, 7.056], [2.021, 10.01, 18.93], [3.835, 3.795, 16.569], [5.347, 4.935, 7.715], [3.28, 0.707, 11.811], [4.253, 4.158, 8.624], [5.884, 1.081, 12.579], [7.31, 9.97, 7.271], [1.103, 6.127, 10.088], [9.665, 8.273, 11.293], [4.71, 5.647, 6.399], [8.553, 3.21, 10.352], [0.608, 2.029, 8.045], [0.932, 1.259, 5.535], [1.103, 0.562, 10.241], [3.703, 7.352, 8.077], [3.183, 5.048, 10.953], [5.804, 9.42, 7.34], [2.509, 2.777, 10.267], [8.335, 3.761, 13.13], [8.168, 1.87, 6.89], [0.033, 1.387, 9.404], [9.794, 10.191, 6.767], [10.256, 9.036, 17.852], [10.229, 9.665, 14.149], [3.319, 7.219, 12.832], [0.265, 6.257, 5.646], [1.03, 7.616, 7.719], [5.348, 8.243, 6.272], [2.071, 10.156, 7.189], [5.714, 8.797, 8.843], [7.937, 3.423, 7.263], [10.117, 2.672, 10.324], [8.584, 0.428, 7.514], [2.631, 1.108, 10.482], [3.828, 3.832, 10.176], [2.351, 6.419, 13.899], [6.418, 3.913, 7.086], [10.377, 4.962, 6.553], [2.784, 7.264, 5.662], [4.395, 7.486, 10.651], [0.786, 8.522, 11.971], [8.83, 4.289, 11.557], [8.437, 0.139, 15.904], [0.256, 6.779, 8.884], [6.188, 2.456, 11.849], [8.548, 4.831, 14.286], [2.973, 2.084, 6.965], [9.823, 7.841, 9.666], [0.846, 8.879, 5.319], [9.22, 6.986, 12.137], [8.918, 4.305, 6.308], [8.819, 9.358, 14.958], [3.492, 0.355, 23.406], [10.111, 7.352, 21.942], [5.978, 2.103, 21.642], [8.508, 5.509, 19.28], [5.975, 5.602, 21.65], [1.96, 5.668, 17.293], [4.746, 3.956, 19.588], [5.13, 1.833, 17.929], [7.343, 8.842, 17.497], [4.439, 0.403, 19.915], [0.726, 9.101, 21.65], [9.834, 3.898, 19.854], [0.724, 5.603, 21.656], [2.283, 2.366, 15.876], [9.963, 2.168, 17.893], [2.198, 2.103, 23.034], [6.394, 0.297, 16.966], [8.74, 3.851, 23.411], [8.701, 2.108, 21.447], [5.163, 9.145, 12.581], [6.954, 5.573, 17.695], [3.454, 2.11, 21.45], [7.605, 9.071, 13.949], [10.111, 3.853, 21.939], [3.627, 2.234, 19.277], [7.374, 3.642, 19.26], [4.146, 0.31, 13.646], [8.63, 2.078, 19.377], [5.976, 9.102, 21.647], [9.065, 7.824, 15.522], [7.309, 2.432, 16.758], [3.452, 9.101, 21.454], [3.489, 3.852, 23.409], [8.698, 5.602, 21.454], [2.197, 5.601, 23.039], [3.719, 9.113, 19.318], [9.741, 5.521, 17.755], [8.538, 9.089, 19.158], [2.197, 9.101, 23.038], [0.636, 0.483, 17.861], [8.74, 0.355, 23.401], [8.738, 7.352, 23.412], [7.446, 9.101, 23.035], [9.896, 7.41, 19.861], [10.114, 0.353, 21.934], [6.299, 3.851, 23.46], [3.449, 5.602, 21.452], [7.448, 2.103, 23.031], [3.488, 7.352, 23.407], [4.864, 0.353, 21.936], [6.301, 0.354, 23.46], [1.049, 3.851, 23.466], [3.198, 5.659, 19.344], [7.446, 5.601, 23.037], [7.445, 7.354, 19.54], [6.064, 3.652, 17.728], [1.051, 0.354, 23.46], [1.048, 7.354, 23.47], [6.298, 7.353, 23.463], [0.786, 3.579, 15.921], [2.281, 1.782, 17.854], [9.978, 0.273, 19.787], [4.86, 3.852, 21.935], [8.7, 9.099, 21.452], [2.212, 3.942, 19.338], [4.401, 6.069, 17.546], [0.726, 2.104, 21.647], [4.861, 7.35, 21.936], [5.311, 0.188, 15.363], [6.058, 7.374, 18.108], [4.809, 7.307, 19.789], [0.817, 0.896, 15.938], [1.008, 4.341, 11.352], [3.365, 5.934, 15.04], [0.18, 7.097, 16.737], [5.031, 3.076, 10.912], [1.279, 7.525, 14.5], [2.488, 6.961, 11.065], [3.272, 1.966, 14.259], [7.073, 9.976, 12.337], [0.593, 4.023, 18.103], [6.725, 3.563, 12.891], [0.864, 8.623, 19.608], [2.313, 7.436, 19.343], [4.902, 9.135, 17.743], [7.527, 0.433, 18.953], [9.388, 2.277, 15.627], [2.44, 9.706, 13.86], [7.886, 6.828, 13.732], [9.136, 2.423, 13.465]]}, "run_times": ["melt and quench of 2 cells with the learned potential PET-MAD, 64 runs (162 atoms): 3,751 to 5,517 s each on 4 vCPUs (AMD EPYC).", "r²SCAN relaxation, 128 runs (162 atoms): 134 to 1,151 s each on 16 vCPUs (AMD EPYC, Intel Xeon).", "HSE06 single point, 4 runs (162 atoms): 426 to 586 s each on 16 vCPUs (AMD EPYC)."]}